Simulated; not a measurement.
{"formula": "Y2Sc", "space_group": "C2/m", "property": "relaxed structure and formation energy", "method": {"name": "r²SCAN", "program": "dft", "known_error": "On alloys and other crystals with few anions or none in our tests, it missed measured formation enthalpies by 0.05 eV per atom and volumes by 1.5% on average. Its competing phases and elements may have used any of our builds. Put on one zero, their energies agreed within 0.13 meV per atom in nine of ten, but about one magnetic run in fifty ended in another state."}, "notes": ["A learned potential took the relaxation's first steps, and DFT finished it. No distortion of lower symmetry was looked for, except any that an order of spins or orbitals brings, so the crystal may be unstable against one.", "The hull is built from a list of measured and predicted phases of these elements, in the same method. Most of those were relaxed by a learned potential and then loosely by DFT, which in a few left the potential's cell as it was.", "In our tests the cohesive energies of 22 transition metals missed by 0.4 eV per atom on average, and a compound carries its elements' errors in proportion.", "The states at the Fermi level are averaged over about 0.1 eV.", "A label such as Y1 counts that element's sites, in the structure's order.", "The formation energy is relative to hcp Y (ferromagnetic in r²SCAN, unlike the real metal; the moments lower that metal by about 40 meV per Y atom) and hcp Sc (ferromagnetic in r²SCAN, unlike the real metal; the moments lower that metal by about 40 meV per Sc atom).", "Our list of phases has no other structure of this formula, so none was compared.", "r²SCAN can give a metal moments that are too large, or that the real one lacks, and can choose the wrong order."], "caution": "Some of these results are doubtful; see the notes after them.", "structure": {"cell": {"a": 12.771, "b": 3.555, "c": 8.316, "beta": 104.11}, "sites": [["Y", "4i", 0.1338, 0, 0.0338], ["Y", "4i", 0.184, 0, 0.6365], ["Sc", "4i", 0.4696, 0, 0.6921]], "relaxed_in": "r²SCAN", "before_relaxation": {"source": "a calculated one from the Alexandria database", "space_group": "C2/m", "cell": {"a": 12.627, "b": 3.547, "c": 8.202, "beta": 102.9}, "sites": [["Y", "4i", 0.1356, 0, 0.0316], ["Y", "4i", 0.1874, 0, 0.6348], ["Sc", "4i", 0.4718, 0, 0.6907]]}}, "values": {"formation_energy_eV_per_atom": 0.031, "energy_above_hull_meV_per_atom": 31, "cohesive_energy_eV_per_atom": 4.06, "band_gap_eV": 0.0, "states_at_fermi_level_per_eV_per_atom": 0.81, "unenhanced_sommerfeld_coefficient_mJ_per_K2_per_mol_of_atoms": 1.92, "density_g_per_cm3": 4.04, "volume_Å3_per_atom": 30.51, "magnetic_order": "antiferromagnetic", "kind_of_order_is_decided_in_this_method": false, "net_moment_μB_per_formula_unit": 0.0, "dimensions_of_bonding": 3, "is_polar": false, "nearest_neighbours_Å": {"Y–Y": 3.33, "Y–Sc": 3.39}, "neighbours": {"Y1": "8 Y at 3.33 to 3.62 Å and 4 Sc (2 at 3.40 and 2 at 3.57 Å) [anticuboctahedron]", "Y2": "5 Sc (2 at 3.39, 2 at 3.44 and 1 at 3.56 Å) and 7 Y at 3.52 to 3.61 Å [anticuboctahedron]", "Sc": "9 Y at 3.39 to 3.57 Å and 3 Sc (1 at 3.47 and 2 at 3.55 Å) [anticuboctahedron]"}, "lowest_mixture_of_other_formulas": [{"formula": "Y", "share_of_atoms": 0.667}, {"formula": "Sc", "share_of_atoms": 0.333}], "energy_above_that_mixture_meV_per_atom": 31}, "notes_on_the_results": {"notes": ["The relaxed crystal is itself among the listed phases, one from Alexandria.", "The magnetic order is undecided, since the lowest states are too close to rank with confidence."]}, "run_times": {"relaxation_and_ground_state": ["The learned potential PET-MAD, first guess at the structure, which DFT may not use (6 atoms): 11 s on 4 vCPUs (AMD EPYC).", "r²SCAN single point, 2 runs (6 atoms): 10 s (270 k-points, light settings) and 28 s (60 k-points, spin-polarised) on 4 vCPUs (AMD EPYC).", "r²SCAN single point, 40 runs (spin-polarised): from 7 s (6 atoms, 270 k-points, light settings) to 62 s (24 atoms, 72 k-points, light settings) on 16 vCPUs (AMD EPYC), summing to 14 min.", "r²SCAN relaxation, 4 runs (spin-polarised): from 21 s to 35 s (both of those: 12 atoms, 108 k-points, 6 steps) on 16 vCPUs (AMD EPYC), summing to 1.9 min.", "r²SCAN single point with band energies (12 atoms, 240 k-points, bands at 184 k-points, spin-polarised): 53 s on 16 vCPUs (AMD EPYC).", "Together these used 4.6 vCPU-hours."]}}